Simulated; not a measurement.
{"series": "The resistivity of foreign atoms on the Al site 8g of Al6Re", "what_changes": "the foreign element", "about": "These values are gathered from the members' own records, and the series may have further members that aren't given here. A pair of members is compared in the methods that have both. The methods disagree on it if two put it in opposite orders, each by more than any stated margin, and it's otherwise too close to tell if one is within that margin. Signs are counted likewise. A percentage is null where the mean size is within the margin. Agreement between methods doesn't show that they're right.", "quantities": [{"quantity": "the added resistivity in the dilute limit, in µΩ·cm per at.%, as a mean over directions", "methods_and_checks": ["The cold residual resistivity of a lone relaxed defect, by plane-wave PAW DFT, with no spin–orbit coupling. This method passed its lab check on elemental metals. The main method differed from the measured residual resistivities of 67 solutes and vacancies, in 12 elemental metals, by 30% on average, where our limit for passing is 35%. The 6 vacancies were off by a factor of 1.6 on average (5 too high), and the 12 solutes in cobalt by a factor of 1.6 on average (11 too low). The worst was a magnetic solute, too low by a factor of 4.9 in r²SCAN, but within a quarter in three other functionals. The main method differed from 6 less certain values, among them Ru's only two, by a factor of 2.3 on average. We found no measurement for Rh, Ir or a compound."], "members": [{"member": "C bound to a vacancy on the Al site 8g", "note": "Defects add very much in this crystal, as they do in semimetals. The value is only the slope at vanishing concentration, with the pure, cold crystal's Fermi level. A whole at.% would shift and blur the bands, and may add far less, as it may at room temperature.", "r²SCAN": 84.4, "PBEsol": 83.9, "RPBE": 84.5, "LAK": 83.7}, {"member": "N in a hole 3.1 Å from a vacancy on the Al site 8g", "note": "Defects add very much in this crystal, as they do in semimetals. The value is only the slope at vanishing concentration, with the pure, cold crystal's Fermi level. A whole at.% would shift and blur the bands, and may add far less, as it may at room temperature. The small cell's value is 18% higher, so the large one's may not have converged.", "r²SCAN": 90.7, "PBEsol": 88.0, "RPBE": 89.1, "LAK": 91.6}, {"member": "O in a hole 3.2 Å from a vacancy on the Al site 8g", "note": "Defects add very much in this crystal, as they do in semimetals. The value is only the slope at vanishing concentration, with the pure, cold crystal's Fermi level. A whole at.% would shift and blur the bands, and may add far less, as it may at room temperature.", "r²SCAN": 69.8, "PBEsol": 65.9, "RPBE": 65.8, "LAK": 69.4}, {"member": "Cl bound to a vacancy on the Al site 8g", "note": "Defects add very much in this crystal, as they do in semimetals. The value is only the slope at vanishing concentration, with the pure, cold crystal's Fermi level. A whole at.% would shift and blur the bands, and may add far less, as it may at room temperature.", "r²SCAN": 96.0, "PBEsol": 98.0, "RPBE": 99.7, "LAK": 93.4}], "agreement": {"margin": 0.1, "all methods": {"on_each_member's_sign": {"agree": 4, "disagree": 0}, "on_each_pair's_order": {"agree": 6, "disagree": 0}}, "PBEsol against r²SCAN": {"on_each_member's_sign": {"agree": 4, "disagree": 0}, "on_each_pair's_order": {"agree": 6, "disagree": 0}, "mean_difference": -1.27, "mean_absolute_difference_as_percent_of_the_mean_size": 2.7, "mean_absolute_difference_in_changes_between_members_as_percent_of_their_mean_size": 23.4}, "RPBE against r²SCAN": {"on_each_member's_sign": {"agree": 4, "disagree": 0}, "on_each_pair's_order": {"agree": 6, "disagree": 0}, "mean_difference": -0.45, "mean_absolute_difference_as_percent_of_the_mean_size": 2.8, "mean_absolute_difference_in_changes_between_members_as_percent_of_their_mean_size": 29.2}, "LAK against r²SCAN": {"on_each_member's_sign": {"agree": 4, "disagree": 0}, "on_each_pair's_order": {"agree": 6, "disagree": 0}, "mean_difference": -0.7, "mean_absolute_difference_as_percent_of_the_mean_size": 1.3, "mean_absolute_difference_in_changes_between_members_as_percent_of_their_mean_size": 12.7}}}]}